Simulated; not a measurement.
{"material": "amorphous Al₅₅Ge₄₀Si₅ oxide", "nominal_atomic_percent": {"Al": 20.18, "Ge": 14.68, "O": 63.3, "Si": 1.83}, "how_its_cells_were_made": "The learned potential PET-MAD-S 1.6 cooled 6 melts of about 99 atoms (starting temperature 3300 to 3700 K) at 72 to 81 K/ps, with its pressure corrected to DFT's, to 45% of their starting temperature, and then to 300 K in a few ps. VASP, in r²SCAN+rVV10 without spin, then relaxed each glass's atoms and volume at 0 K. Springs kept the hot anions from pairing. So fast a quench leaves more disorder than a real glass has, and the composition may really crystallise or unmix.", "cell": "Number 2 of 6. One cell's values scatter about the glass's.", "atoms_in_the_cell": {"Al": 20, "Ge": 14, "O": 62, "Si": 2}, "structure": {"method": "A learned potential's quench, last relaxed in r²SCAN+rVV10 by our DFT code.", "cubic_cell_side_angstrom": 10.618, "positions_angstrom": {"Al": [[9.15, 9.12, 0.01], [4.82, 7.39, 10.2], [5.92, 4.86, 2.81], [8.86, 5.9, 2.64], [6.82, 6.4, 4.74], [5.71, 3.81, 6.05], [0.48, 2.21, 9.79], [8.52, 4.19, 8.15], [4.85, 9.02, 5.13], [5.16, 0.66, 6.68], [10.42, 0.48, 1.87], [5.97, 7.58, 7.41], [3.45, 5.77, 6.73], [10.55, 9.99, 8.06], [1.57, 10.05, 0.02], [7.88, 3.71, 0.69], [0.07, 3.94, 2.21], [6.23, 1.16, 4.27], [3.29, 3.27, 8.03], [0.92, 7.74, 6.43]], "Ge": [[4.44, 0.96, 1.48], [10.59, 2.49, 7.13], [0.81, 8.04, 2.69], [3.71, 8.58, 2.07], [5.9, 4.71, 8.92], [2.17, 5.97, 9.6], [3.36, 8.82, 8.14], [2.97, 4.88, 3.71], [9.44, 1.61, 4.15], [7.54, 0.66, 0.43], [2.74, 2.24, 5.54], [9.66, 5.32, 5.51], [2.56, 3.42, 0.35], [0.89, 10.29, 4.91]], "O": [[1.56, 3.1, 6.59], [7.79, 10.02, 9.8], [3.52, 2.42, 1.34], [0.48, 6.17, 5.85], [2.6, 7.53, 7.11], [2.52, 5.07, 8.14], [3.06, 5.99, 5.03], [3.07, 7.45, 9.77], [6.32, 0.41, 7.93], [5.09, 0.92, 3.03], [9.08, 5.82, 8.13], [6.08, 4.78, 4.65], [10.49, 7.98, 7.91], [8.51, 2.07, 0.38], [0.84, 9.62, 6.52], [5.96, 10.35, 5.24], [8.93, 7.51, 10.17], [2.23, 2.67, 9.38], [4.27, 5.29, 2.64], [7.39, 8.46, 7.7], [3.25, 10.19, 1.2], [5.81, 0.73, 0.4], [6.59, 3.68, 1.8], [5.8, 7.6, 5.57], [5.78, 2.12, 5.66], [4.04, 4.03, 6.54], [7.81, 1.62, 3.78], [7.5, 4.1, 9.65], [2.19, 0.78, 4.65], [10.31, 2.2, 2.71], [1.1, 8.56, 4.38], [3.6, 1.61, 6.99], [6.84, 4.19, 7.37], [4.69, 3.49, 9.11], [9.21, 4.68, 1.4], [0.49, 6.23, 9.83], [5.05, 8.1, 1.14], [8.8, 10.3, 1.38], [8.95, 10.49, 7.54], [0.72, 9.51, 1.67], [10.27, 1.45, 5.67], [3.95, 8.91, 3.71], [5.01, 8.44, 8.72], [9.37, 3.79, 6.43], [2.45, 9.94, 9.08], [9.96, 3.18, 8.71], [10.17, 10.59, 3.72], [2.32, 7.48, 1.99], [8.32, 6.41, 5.54], [1.47, 4.75, 2.85], [2.98, 5.09, 0.26], [5.85, 6.04, 10.05], [7.15, 6.27, 2.97], [0.78, 3.45, 0.61], [4.1, 9.64, 6.66], [0.47, 1.13, 8.24], [5.09, 6.07, 7.54], [3.25, 3.14, 4.16], [0.79, 0.99, 0.46], [9.59, 4.72, 3.82], [10.61, 9.61, 9.82], [9.92, 7.28, 2.52]], "Si": [[9.86, 6.89, 8.99], [7.54, 10.01, 8.1]]}}, "density": {"method": "The volume that VASP's r²SCAN+rVV10 gave after the learned potential's quench.", "known_error": "It was 4% from the measured density (root mean square) in 45 oxide glasses and dense films.", "g_per_cm3": 3.61}, "thermal_conductivity": {"method": "Calculated by the harmonic theory of Allen and Feldman, in r²SCAN+rVV10 without spin, by our plane-wave PAW DFT code. That relaxed the cell's atoms again at its volume, to 0.003 eV/Å, and found its force constants by perturbation theory, at 500 eV and Γ. They were interpolated to 4×4×4 wavevectors, with the long-ranged forces of the Born charges. A mode's diffusivity sums its couplings to the others by the heat flux, and we gave that sum's delta function a Gaussian's standard deviation of 1.4 meV, which is four spacings of the lower half of the modes. The modes have Bose–Einstein statistics, and the structure is frozen at every temperature. Anharmonicity, the long free paths of sound waves, any electrons' heat and a film's interfaces are left out.", "known_error": "It usually reads low, and it failed its check on films. For about 55 bulk oxide glasses at room temperature, it gave a median 0.8 of the measured value, and 0.65 to 1.1 for eight in ten. About a quarter of those were measured as diffusivities, which we multiplied by our own heat capacities. For 19 oxide and nitride films the median was 0.8 too, but that range was 0.5 to 1.6, and it predicted the changes between one laboratory's films no better than assuming none. In–Zn and In–Ga–Zn oxides read 0.45 to 0.75, and no oxide of Hf or Zr could be checked. Other temperatures are nearly unchecked, and the cold values can be much lower still, as Si₃N₄'s was at 100 K.", "at_300_k_w_per_m_k": 0.92, "along_x_y_and_z_at_300_k_w_per_m_k": [0.927, 0.923, 0.91], "by_temperature_w_per_m_k": {"100 K": 0.448, "150 K": 0.631, "200 K": 0.76, "250 K": 0.852, "300 K": 0.92, "400 K": 1.01, "500 K": 1.06, "600 K": 1.09}}, "dielectric_response": {"method": "Perturbation theory in r²SCAN+rVV10 by our DFT code, on a shifted 2×2×2 mesh, with the ions' part from the harmonic modes at Γ. One soft mode can dominate that part in a cell.", "known_error": "These weren't themselves checked against measurements. In 356 oxide cells both constants were a median 2% above those of a method in VASP, whose static constant erred by about 25% against measured oxides. That one was 1.6 to 1.8 times too high for five of nine films with much La or Zr, and only 0.4 to 0.6 of the four highest measured constants, those of Nb₂O₅, SrTa₂O₆, LaLuO₃ and a bismuth borate.", "electronic_dielectric_constant": 2.86, "static_dielectric_constant": 7.99, "mean_born_charges_e": {"Al": 2.81, "Ge": 3.33, "O": -1.76, "Si": 3.25}}, "run_times": ["r²SCAN+rVV10 relaxation, perturbation theory with a field and Allen–Feldman sums in our DFT code (98 atoms): 358 s on 16 vCPUs (AMD EPYC)."]}